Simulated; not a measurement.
{"formula": "V2Pd6Au", "space_group": "Fmmm", "property": "relaxed structure and formation energy", "method": {"name": "r²SCAN", "program": "dft", "known_error": "On magnetic metals in our tests, it missed measured formation enthalpies by 0.08 eV per atom and volumes by 2% on average. Its competing phases and elements may have used any of our builds. Put on one zero, their energies agreed within 0.13 meV per atom in nine of ten, but about one magnetic run in fifty ended in another state."}, "notes": ["A learned potential took the relaxation's first steps, and DFT finished it. No distortion of lower symmetry was looked for, except any that an order of spins or orbitals brings, so the crystal may be unstable against one.", "The values with spin–orbit coupling rest on a further run, with no atom moved and the spins started along c. All the others leave it out.", "The hull is built from a list of measured and predicted phases of these elements, in the same method. Most of those were relaxed by a learned potential and then loosely by DFT, which in a few left the potential's cell as it was.", "In our tests the cohesive energies of 22 transition metals missed by 0.4 eV per atom on average, and a compound carries its elements' errors in proportion.", "The states at the Fermi level are averaged over about 0.1 eV.", "A label such as Pd1 counts that element's sites, in the structure's order.", "The formation energy is relative to bcc V, fcc Pd (ferromagnetic in r²SCAN, unlike the real metal; the moments lower that metal by about 10 meV per Pd atom) and fcc Au.", "Our list of phases has no other structure of this formula, so none was compared.", "r²SCAN can give a metal moments that are too large, or that the real one lacks, and can choose the wrong order."], "structure": {"cell": {"a": 3.966, "b": 11.474, "c": 11.873}, "sites": [["V", "8i", 0, 0, 0.3348], ["Pd", "8h", 0, 0.3339, 0], ["Pd", "16m", 0, 0.16, 0.1706], ["Au", "4a", 0, 0, 0]], "relaxed_in": "r²SCAN", "before_relaxation": {"source": "a calculated one from the Alexandria database", "space_group": "Fmmm", "cell": {"a": 4.004, "b": 11.464, "c": 11.977}, "sites": [["V", "8i", 0, 0, 0.3336], ["Pd", "8h", 0, 0.3352, 0], ["Pd", "16m", 0, 0.1583, 0.1711], ["Au", "4a", 0, 0, 0]]}}, "values": {"formation_energy_eV_per_atom": -0.242, "energy_above_hull_meV_per_atom": 16, "cohesive_energy_eV_per_atom": 4.39, "band_gap_eV": 0.0, "states_at_fermi_level_per_eV_per_atom": 0.41, "unenhanced_sommerfeld_coefficient_mJ_per_K2_per_mol_of_atoms": 0.97, "density_g_per_cm3": 11.52, "volume_Å3_per_atom": 15.01, "magnetic_order": "antiferromagnetic", "kind_of_order_is_decided_in_this_method": true, "net_moment_μB_per_formula_unit": 0.0, "formation_energy_with_spin_orbit_eV_per_atom": -0.247, "band_gap_with_spin_orbit_eV": 0.0, "states_at_fermi_level_with_spin_orbit_per_eV_per_atom": 0.43, "dimensions_of_bonding": 3, "is_polar": false, "nearest_neighbours_Å": {"V–Pd": 2.68, "Pd–Au": 2.73}, "neighbours": {"V": "8 Pd (2 at 2.68, 4 at 2.70 and 2 at 2.73 Å), 2 Au at 2.79 Å and 2 V at 2.83 Å [cuboctahedron]", "Pd1": "2 V at 2.73 Å, 2 Au at 2.75 Å and 8 Pd (2 at 2.76 and 6 at 2.84 Å) [cuboctahedron]", "Pd2": "3 V (1 at 2.68 and 2 at 2.70 Å), 1 Au at 2.73 Å and 8 Pd at 2.74 to 2.86 Å [cuboctahedron]", "Au": "8 Pd (4 at 2.73 and 4 at 2.75 Å) and 4 V at 2.79 Å [cuboctahedron]"}, "shortest_distances_of_other_pairs_Å": {"Au–Au": 3.97}, "lowest_mixture_of_other_formulas": [{"formula": "VPd3", "space_group": "I4/mmm", "share_of_atoms": 0.533, "formation_energy_eV_per_atom": -0.278, "structure_is_from": "the Materials Project"}, {"formula": "VPd6Au5", "space_group": "Immm", "share_of_atoms": 0.267, "formation_energy_eV_per_atom": -0.175, "structure_is_by_analogy": true}, {"formula": "VPd2", "space_group": "Immm", "share_of_atoms": 0.2, "formation_energy_eV_per_atom": -0.314, "structure_is_from": "the Materials Project"}], "energy_above_that_mixture_meV_per_atom": 16}, "run_times": {"relaxation_and_ground_state": ["The learned potential PET-OMat, first guess at the structure, which DFT may not use (9 atoms): 13 s on 4 vCPUs (AMD EPYC).", "r²SCAN single point, 6 runs (9 atoms): from 8 s (81 k-points, spin-polarised) to 28 s (375 k-points, spin-polarised, light settings) on 4 vCPUs (AMD EPYC), summing to 1.8 min.", "r²SCAN single point, 10 runs (spin-polarised): from 15 s (18 atoms, 160 k-points, light settings) to 62 s (18 atoms, 180 k-points, light settings) on 16 vCPUs (Intel Xeon), summing to 5.0 min.", "r²SCAN relaxation, 2 runs (spin-polarised): 28 s (9 atoms, 375 k-points, 5 steps) and 34 s (18 atoms, 168 k-points, 6 steps) on 16 vCPUs (Intel Xeon).", "r²SCAN single point with band energies (18 atoms, 324 k-points, bands at 139 k-points, spin-polarised): 78 s on 16 vCPUs (Intel Xeon).", "r²SCAN single point with density of states (18 atoms, 96 k-points, 768-point k-mesh for the density of states, spin-polarised): 44 s on 16 vCPUs (Intel Xeon).", "r²SCAN+SOC single point with density of states (18 atoms, 96 k-points, 768-point k-mesh for the density of states): 3.9 min on 16 vCPUs (Intel Xeon).", "Together these used 3.3 vCPU-hours."]}}